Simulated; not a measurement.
{"property": "capture of carriers at a defect's level", "host": "silicon", "formula": "Si", "space_group": "Fd-3m", "defect": "Sb on a site of Si next to Zn on a site of Si", "symbol": "Sb_Si–Zn_Si", "level": "(0/-1)", "series": ["Capture at the levels of Sb_Si–Zn_Si in silicon", "Capture at the (0/-1) level of Sb_Si in silicon, alone and with a neighbouring defect", "Capture at the (0/-1) level of Zn_Si in silicon, alone and with a neighbouring defect"], "method": "Every value is calculated by DFT, and not measured, in our plane-wave PAW DFT code. Each is under its method's name: the screened hybrid HSE06; DD-r²SCAN, which is r²SCAN with a share of 1/ε∞ = 0.089 of unscreened exact exchange; the middle-range hybrid HISS; or plain r²SCAN, whose gap is too narrow. The cell has 216 sites, on r²SCAN's lattice, with a shifted 2×2×2 k-mesh and smooth cutoffs centred on 300 eV (HSE06 and HISS) and 360 eV (DD-r²SCAN and r²SCAN). Each charge's start came from a search of many sites, shapes and spins in r²SCAN and HSE06, on an earlier build. HSE06 relaxed those starts. To find two states that a downhill path joins, one charge's structure is then given the other charge and relaxed. Each method relaxed both states at those spins, and followed each along the line through the minima, with closed shells kept unpolarised. Lower electronic states were searched for at both minima's structures, and not at the other points. The points take a looser SCF tolerance than the default, which moved a test's energy by under 0.2 meV. Where the carrier leaves its orbital on the defect, the difference of the two curves is extended as a straight line. Levels have Kumagai and Oba's correction (Phys. Rev. B 89, 195205), and count from that method's own band edges. Cross-sections follow Alkauskas, Yan and Van de Walle (Phys. Rev. B 90, 075202), on each method's anharmonic curves. All take HSE06's electron–phonon coupling with the bands within 26 meV of the edge, uncorrected for the cell's charge, and a point charge's Sommerfeld factor at HSE06's harmonic mean mass. That analysis is by our own code. There is no spin–orbit coupling, dispersion term, vibrational entropy or narrowing of the gap by vibrations.", "lab_check": {"result": "This kind missed most of the marks that were set before it was compared with measurements. Only its levels passed. The figures are HSE06's, mostly for Si, Ge and GaN, and no gate oxide or silicon nitride was checked.", "levels": "Passed in HSE06 and DD-r²SCAN, and missed in the other two. 55 of 57 were found, and missed by 0.13 eV on average (10% of the gap), and by up to 0.67. DD-r²SCAN's missed by 0.13, HISS's by 0.18 and r²SCAN's by 0.28. Differences within a host missed by 0.14 eV, which is 90% of their mean size, though those over 0.2 eV had the right sign in 93% of pairs. The only three in oxides (Ga₂O₃ and ZnO) were all about 0.4 eV too shallow (34 to 71% of their depth). HSE06's gaps of GaN and AlN are 8% too narrow, and the other hybrids' 5 to 16% too wide. Oxides' gaps may be further off.", "relaxation_energies": "Missed. 20 were too large by 0.17 eV on average (53% of the measured mean), as an offset and not a factor, and the other hybrids' were larger still. In GaN about 0.07 eV of that comes from how the measured ones are defined. Changes within a host were good to 28%, and those over 0.1 eV had the right sign in 96% of pairs. Ten phonon energies were 37% too low, largely as they leave out the ions beyond the cell.", "light": "Missed. All 16 energies were too low, by 0.45 eV on average (17%; DD-r²SCAN's missed by 12% and HISS's by 11%) and by up to 1.3 in ZnO, though changes over 0.2 eV within a host all had the right sign. Ten widths in GaN were within 11% on average, but their order was unreliable.", "cross_sections": "Missed badly. 30 of 44 got a value. The 16 that release under three times their relaxation energy were off by a median factor of 10, and by up to 10⁵. The other 14 were off by a median factor of about 6,000, and by up to 10¹⁰ or more, nearly all too low, as were all 7 at attractive centres.", "barriers": "Missed. The cross-sections' own had a value for only 11, which missed by 0.02 eV on average, or as much as their size. Of the 16 classical barriers on the curves, 8 were under 0.1 eV, and the rest were 0.12 to 2.3 eV. So a high barrier or a small cross-section here doesn't show that the real capture is slow."}, "known_error": "A random sample, of 69 levels of 25 defects, was repeated in HSE06 in a cell about twice as large, at one k-point. In gaps over 2 eV the levels moved by 0.3% of the gap on average, the relaxation energies by 1.5% of their mean and the barriers by 5% of theirs. In narrower gaps those were 1.3%, 7% and 27%, the last mostly in a few cases. Cross-sections typically moved under twofold, but at worst by over 10⁵ (in Ge). By the later, fuller set of those repeats, about one in nine distances between the minima, and one in seven Huang–Rhys factors, moved by 10% or more. Searching 26 crossings in all coordinates changed their barriers by about 20% of their mean, and lowered 5 by over 0.1 eV. In a small cell, VASP's HSE06 repeated 172 sums of the two relaxation energies to 0.3% of their mean in the wider gaps, and to 0.5% in the narrower. In one more it ended in another electronic state, and was 55% higher. A barrier that rests on an extended curve is rough. Searching 61 defects again, with three times the random moves, found a lower state at 7 of their 183 stable charges (4%).", "definitions": "Q is the mass-weighted distance along the straight line from the higher charge's minimum (x = 0) to the lower's (x = 1). A charge's relaxation energy is its energy at the other's structure above its own minimum. Its phonon energy is from the cell's curvature along Q about that minimum, and its Huang–Rhys factor counts the phonons in its relaxation. A barrier on the curves is the least classical energy at which the two states meet, with the carrier at its band's edge. Tunnelling or a crossing off the line can make a real activation energy far lower, and a repulsive centre's field adds to it. Marcus's is (released − λ)²/4λ, for the mean relaxation energy λ, where the two are within twofold. A capture is inverted if it releases more than the final charge's relaxation energy. Light's energies are vertical ones, between the level and that band's edge. They're given where they lie in the gap and both charges keep the carrier on the defect, and don't show that it glows. A width is at half height, for a Gaussian. It takes one vibration along the line for all those in the cell, and so is narrower than they would give wherever soft and stiff ones both take part. A cross-section is for direct capture by many phonons alone, into one final structure, and is the coefficient over √(3kT/m), with the density-of-states mass. It leaves out capture through excited or hydrogen-like states, other vibrations, Auger capture and light, so a real one can be far larger. The carrier is taken to be in its band, though many oxides trap holes by themselves. A host's atom between the sites, with an empty site beside it, has sometimes just swung aside by about 1 Å, with its bonds whole. A small v is a vacancy.", "notes_with_values_in_HSE06_unless_they_name_another_method": ["Some of these results are doubtful; see the notes after them."], "band_gap_eV": {"HSE06": 1.14, "DD-r²SCAN": 1.15, "HISS": 1.42, "r²SCAN": 0.77}, "level_above_valence_band_eV": {"HSE06": 0.3, "DD-r²SCAN": 0.3, "HISS": 0.44}, "distance_between_the_minima_u½Å": {"HSE06": 1.34, "DD-r²SCAN": 1.23, "HISS": 1.49}, "longest_move_of_an_atom_Å": {"HSE06": 0.08, "DD-r²SCAN": 0.07, "HISS": 0.1}, "states": [{"charge": 0, "net_spin_μB": 1, "structure_in_HSE06": "One Sb lies on a 4-fold site of Si, with 3 Si at 2.54 to 2.55 Å and 1 Zn at 2.58 Å. One Zn lies on a 4-fold site of Si, with 3 Si at 2.34 to 2.46 Å and 1 Sb at 2.58 Å. Those two atoms are 2.58 Å apart.", "relaxation_energy_eV": {"HSE06": 0.09, "DD-r²SCAN": 0.07, "HISS": 0.16}, "phonon_energy_meV": {"HSE06": 22, "DD-r²SCAN": 22, "HISS": 24}, "Huang_Rhys_factor": {"HSE06": 4.1, "DD-r²SCAN": 3.2, "HISS": 6.6}}, {"charge": -1, "net_spin_μB": 0, "structure_in_HSE06": "One Sb lies on a 4-fold site of Si, with 3 Si at 2.54 Å and 1 Zn at 2.58 Å. One Zn lies 0.30 Å from a 4-fold site of Si, with 3 Si at 2.33 Å and 1 Sb at 2.58 Å. Those two atoms are 2.58 Å apart.", "relaxation_energy_eV": {"HSE06": 0.14, "DD-r²SCAN": 0.12, "HISS": 0.2}, "phonon_energy_meV": {"HSE06": 26, "DD-r²SCAN": 26, "HISS": 29}, "Huang_Rhys_factor": {"HSE06": 5.3, "DD-r²SCAN": 4.5, "HISS": 6.9}}], "electron_capture": {"reaction": "Sb_Si–Zn_Si(0) + e⁻ → Sb_Si–Zn_Si(-1)", "centre": "neutral", "energy_released_eV": {"HSE06": 0.84, "DD-r²SCAN": 0.85, "HISS": 0.97}, "barrier_rests_on_an_extended_curve_in": "HSE06, DD-r²SCAN and HISS", "barrier_on_the_curves_eV": {"HSE06": 0.71, "DD-r²SCAN": 0.85, "HISS": 0.66}, "Marcus's_barrier_eV": {"HSE06": 1.11, "DD-r²SCAN": 1.52, "HISS": 0.89}, "emitted_light_eV": {"HSE06": 0.69, "DD-r²SCAN": 0.73, "HISS": 0.77}, "its_width_at_0_K_eV": {"HSE06": 0.15, "DD-r²SCAN": 0.14, "HISS": 0.18}, "absorbed_light_that_frees_the_carrier_eV": {"HSE06": 0.93, "DD-r²SCAN": 0.92, "HISS": 1.13}, "doubts_on_the_cross_section": "In HSE06 the capture releases over three times its relaxation energy, where one vibration gives far too little, and other routes usually take over.", "direct_multiphonon_cross_section_at_300_K_cm²": {"HSE06": 1e-23, "DD-r²SCAN": "under 1e-24", "HISS": 1.8e-23}, "in_HSE06": {"coupling_eV_per_u½Å": 0.0068, "coupling_taken_at": "Sb_Si–Zn_Si(0)", "Sommerfeld_factor_at_300_K": 1.0, "coefficient_at_300_K_cm³_per_s": 2.1e-16, "cross_section_cm²": {"150 K": "under 1e-24", "450 K": 7.2e-22}, "its_activation_energy_near_300_K_eV": 0.28}}, "hole_capture": {"reaction": "Sb_Si–Zn_Si(-1) + h⁺ → Sb_Si–Zn_Si(0)", "centre": "attractive", "energy_released_eV": {"HSE06": 0.3, "DD-r²SCAN": 0.3, "HISS": 0.44}, "barrier_rests_on_an_extended_curve_in": "HSE06, DD-r²SCAN and HISS", "barrier_on_the_curves_eV": {"HSE06": "0.1 to 0.4, by where the extension begins", "DD-r²SCAN": 0.18, "HISS": 0.22}, "Marcus's_barrier_eV": {"HSE06": 0.08, "DD-r²SCAN": 0.11, "HISS": 0.1}, "emitted_light_eV": {"HSE06": 0.21, "DD-r²SCAN": 0.23, "HISS": 0.29}, "its_width_at_0_K_eV": {"HISS": 0.13}, "absorbed_light_that_frees_the_carrier_eV": {"HSE06": 0.44, "DD-r²SCAN": 0.42, "HISS": 0.64}, "doubts_on_the_cross_section": "An attractive centre often captures much faster through its hydrogen-like states.", "direct_multiphonon_cross_section_at_300_K_cm²": {"DD-r²SCAN": 1.1e-14, "HISS": 4.9e-15}, "its_range_among_the_hybrids_in_decades": 0.4, "in_HSE06": {"coupling_eV_per_u½Å": 0.047, "coupling_taken_at": "Sb_Si–Zn_Si(0)", "Sommerfeld_factor_at_300_K": 6.9}}, "agreement_between_methods": {"the_level_lies": {"in the gap's lower half": "HSE06, DD-r²SCAN and HISS"}, "the_lower_barrier_on_the_curves_is": {"the hole's": "DD-r²SCAN and HISS"}, "the_electron's_capture_is": {"inverted": "HSE06, DD-r²SCAN and HISS"}, "the_hole's_capture_is": {"inverted": "HSE06, DD-r²SCAN and HISS"}, "range_of_λ_among_the_hybrids_as_percent_of_its_mean": 65}, "atoms_in_HSE06": {"orbital_that_takes_the_carrier": "By Löwdin's projections at x = 0.5 and one k-point, which can make like atoms differ, it has 30% on Si3 (mostly p), 6% on Si2 (mostly p) and 6% on Si1 (mostly p), and 19% on the half of the atoms that is furthest from the defect.", "bonds_and_near_distances_that_change_most_Å_from_0_to_-1": ["Si3–Zn1 2.464 → 2.332", "Si2–Si9 2.359 → 2.335", "Si8–Si1 2.359 → 2.335", "Si13–Si10 2.367 → 2.344", "Si14–Si11 2.367 → 2.344", "Si12–Si7 2.360 → 2.340"], "columns": "atom | place at x = 0, in Å from the defect's middle | move to x = 1, in Å | moments at x = 0 and 1, in μB", "nearest_atoms": ["Sb1 | -0.72 0.78 -0.72 | 0.01 -0.03 0.01 | 0.01 0.00", "Zn1 | 0.72 -0.78 0.72 | 0.05 0.04 0.05 | 0.14 0.00", "Si1 | -0.79 -1.95 2.07 | 0.00 -0.01 -0.07 | 0.04 0.00", "Si2 | 2.07 -1.95 -0.79 | -0.07 -0.01 0.00 | 0.05 0.00", "Si3 | 2.04 0.84 2.04 | -0.04 -0.01 -0.04 | 0.24 0.00", "Si4 | -2.24 2.26 0.68 | 0.02 -0.01 0.00 | 0.00 0.00", "Si5 | 0.68 2.26 -2.24 | 0.00 -0.01 0.02 | 0.00 0.00", "Si6 | -2.22 -0.64 -2.22 | 0.00 0.00 0.00 | 0.01 0.00", "Si7 | 3.34 -0.59 3.34 | 0.00 0.06 0.00 | 0.03 0.00", "Si8 | -2.11 -3.28 0.63 | -0.02 -0.02 0.00 | 0.03 0.00", "Si9 | 0.63 -3.28 -2.11 | 0.00 -0.02 -0.02 | 0.03 0.00", "Si10 | 0.59 2.14 3.33 | 0.04 0.01 0.01 | 0.03 0.00", "Si11 | 3.33 2.14 0.59 | 0.01 0.01 0.04 | 0.03 0.00", "Si12 | 4.70 0.79 4.70 | 0.01 0.00 0.01 | 0.03 0.00", "Si13 | 1.96 3.52 4.69 | 0.00 0.01 0.01 | 0.03 0.00", "Si14 | 4.69 3.52 1.96 | 0.01 0.01 0.00 | 0.03 0.00"]}, "curves_in_HSE06": {"columns": "x | Q in u½Å | the cell's energy in eV above its own minimum, of Sb_Si–Zn_Si(0) | of Sb_Si–Zn_Si(-1). Brackets mark a point that the curve leaves out, as one charge's electrons are changing their state there or before it, and a dash one that wasn't obtained.", "points": ["-5.08 | -6.83 | 2.571 | (3.701)", "-3.65 | -4.91 | 1.385 | (2.419)", "-2.35 | -3.17 | 0.592 | 1.370", "-1.13 | -1.52 | 0.139 | 0.597", "0.00 | 0.00 | 0.000 | 0.142", "0.25 | 0.34 | 0.007 | 0.081", "0.50 | 0.67 | 0.027 | 0.037", "0.75 | 1.01 | 0.060 | 0.009", "1.00 | 1.34 | (0.091) | 0.000", "1.97 | 2.65 | (0.251) | 0.155", "2.89 | 3.88 | – | 0.631", "3.73 | 5.02 | – | 1.434", "4.55 | 6.12 | – | 2.641"]}, "host_crystal": {"primitive_cell_Å": ["0.0000 2.7221 -2.7221", "-2.7221 -2.7221 0.0000", "0.0000 2.7221 2.7221"], "supercell_matrix": [[-3, -6, -3], [-3, 0, 3], [-3, 0, -3]], "nearest_image_Å": 16.3, "means_over_directions_in_HSE06": {"optical_permittivity": 11.22, "static_permittivity": 11.2}, "masses_of_one_band_and_valley_in_HSE06": {"electron": {"density_of_states": 0.32, "harmonic_mean": 0.26}, "hole": {"density_of_states": 0.57, "harmonic_mean": 0.22}}}, "notes_on_the_results": {"notes_with_values_in_HSE06_unless_they_name_another_method": ["In HSE06 the range of the hole's barrier includes an extension from a point at which two orbitals seem to mix, which tends to be too high.", "In HSE06 the curves leave out one or more points at or between the minima, from where the energy or slope breaks from their trend, so barriers beyond that are less sure.", "In DD-r²SCAN the carrier changes its orbital on the defect between the minima. The curves keep to one orbital, so barriers beyond that change are less sure.", "In r²SCAN a carrier spread over the cell on relaxing, so there are no values."]}, "run_times": ["HSE06 relaxation and search for lower electronic states in our DFT code, 3 runs (216 atoms): 27 to 68 s each on one H100.", "HSE06 in our DFT code: both charges' relaxations, the points of both curves, and the searches for lower electronic states (216 atoms): 254 s on one H100.", "HSE06 relaxation of the perfect supercell, and band edges in the primitive cell, in our DFT code (216 atoms): 23 s on one H200.", "HSE06 electron–phonon couplings with the band edges in our DFT code (216 atoms): 231 s on one H100.", "DD-r²SCAN in our DFT code: both charges' relaxations, the points of both curves, and the searches for lower electronic states (216 atoms): 432 s on one H100.", "DD-r²SCAN relaxation of the perfect supercell, and band edges in the primitive cell, in our DFT code (216 atoms): 19 s on one H200.", "HISS in our DFT code: both charges' relaxations, the points of both curves, and the searches for lower electronic states (216 atoms): 340 s on one H100.", "HISS relaxation of the perfect supercell, and band edges in the primitive cell, in our DFT code (216 atoms): 29 s on one H100.", "r²SCAN in our DFT code: both charges' relaxations, the points of both curves, and the searches for lower electronic states (216 atoms): 2,596 s on 32 vCPUs (AMD EPYC 9755).", "r²SCAN relaxation of the perfect supercell, and band edges in the primitive cell, in our DFT code (216 atoms): 34 s on 32 vCPUs (AMD EPYC)."]}